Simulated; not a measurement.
{"formula": "YHf3", "space_group": "P6_3/mmc", "property": "relaxed structure and formation energy", "method": {"name": "r²SCAN", "program": "dft", "known_error": "On alloys and other crystals with few anions or none in our tests, it missed measured formation enthalpies by 0.05 eV per atom and volumes by 1.5% on average. Its competing phases and elements may have used any of our builds. Put on one zero, their energies agreed within 0.13 meV per atom in nine of ten, but about one magnetic run in fifty ended in another state."}, "notes": ["A learned potential took the relaxation's first steps, and DFT finished it. No distortion of lower symmetry was looked for, except any that an order of spins or orbitals brings, so the crystal may be unstable against one.", "The values with spin–orbit coupling rest on a further run, with no atom moved. All the others leave it out.", "The hull is built from a list of measured and predicted phases of these elements, in the same method. Most of those were relaxed by a learned potential and then loosely by DFT, which in a few left the potential's cell as it was.", "In our tests the cohesive energies of 22 transition metals missed by 0.4 eV per atom on average, and a compound carries its elements' errors in proportion.", "The states at the Fermi level are averaged over about 0.1 eV.", "The formation energy is relative to hcp Y (ferromagnetic in r²SCAN, unlike the real metal; the moments lower that metal by about 40 meV per Y atom) and hcp Hf.", "Our list of phases has no other structure of this formula, so none was compared."], "values": {"formation_energy_eV_per_atom": 0.116, "energy_above_hull_meV_per_atom": 116, "cohesive_energy_eV_per_atom": 5.69, "band_gap_eV": 0.0, "states_at_fermi_level_per_eV_per_atom": 0.73, "unenhanced_sommerfeld_coefficient_mJ_per_K2_per_mol_of_atoms": 1.72, "density_g_per_cm3": 10.62, "volume_Å3_per_atom": 24.4, "magnetic_order": "none", "formation_energy_with_spin_orbit_eV_per_atom": 0.116, "band_gap_with_spin_orbit_eV": 0.0, "states_at_fermi_level_with_spin_orbit_per_eV_per_atom": 0.72, "dimensions_of_bonding": 3, "is_polar": false, "nearest_neighbours_Å": {"Hf–Hf": 3.15, "Y–Hf": 3.25}, "neighbours": {"Y": "12 Hf (6 at 3.25 and 6 at 3.31 Å) [anticuboctahedron]", "Hf": "8 Hf (4 at 3.15, 2 at 3.17 and 2 at 3.46 Å) and 4 Y (2 at 3.25 and 2 at 3.31 Å) [anticuboctahedron]"}, "lowest_mixture_of_other_formulas": [{"formula": "Hf", "share_of_atoms": 0.75}, {"formula": "Y", "share_of_atoms": 0.25}], "energy_above_that_mixture_meV_per_atom": 116}, "structure": {"cell": {"a": 6.627, "c": 5.132}, "sites": [["Y", "2c", "1/3", "2/3", 0.25], ["Hf", "6h", 0.8406, 0.6812, 0.25]], "relaxed_in": "r²SCAN", "before_relaxation": {"source": "a guess, made by putting other elements into another crystal's structure, and relaxing or resizing it with learned potentials", "space_group": "P6_3/mmc", "cell": {"a": 6.607, "c": 5.169}, "sites": [["Y", "2c", "1/3", "2/3", 0.25], ["Hf", "6h", 0.8397, 0.6794, 0.25]]}}, "notes_on_the_results": {"notes": ["The relaxed crystal is itself among the listed phases, one built by analogy with a form of ScHf₃.", "No lower state came from starting with parallel or opposed spins."]}, "run_times": {"relaxation_and_ground_state": ["The learned potential PET-MAD, first guess at the structure, which DFT may not use (8 atoms): 12 s on 4 vCPUs (Intel Xeon).", "r²SCAN single point, 10 runs (8 atoms): from 9 s (189 k-points, light settings) to 46 s (189 k-points, spin-polarised, light settings) on 4 vCPUs (Intel Xeon), summing to 4.1 min.", "r²SCAN single point (8 atoms, 189 k-points, spin-polarised, light settings): 21 s on 16 vCPUs (Intel Xeon).", "r²SCAN relaxation (8 atoms, 252 k-points, 5 steps): 25 s on 4 vCPUs (Intel Xeon).", "r²SCAN single point with band energies (8 atoms, 288 k-points, bands at 116 k-points): 33 s on 4 vCPUs (Intel Xeon).", "r²SCAN single point with density of states (8 atoms, 150 k-points, 1,200-point k-mesh for the density of states): 21 s on 4 vCPUs (Intel Xeon).", "r²SCAN+SOC single point with density of states (8 atoms, 150 k-points, 1,200-point k-mesh for the density of states): 24 s on 16 vCPUs (AMD EPYC).", "Together these used 35 vCPU-minutes."]}}